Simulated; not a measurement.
{"formula": "Cu8O7", "space_group": "Cm", "property": "a calculation that gave no result", "of": {"calculation": "the electrons' response", "settings": {"functional": "hse06"}}, "method": {"name": "the electrons' response in HSE06, for the crystal as relaxed in r²SCAN", "program": "dft"}, "notes": ["The remaining notes are on the crystal's structure and ground state.", "r²SCAN binds monovalent Cu in oxides too weakly against divalent Cu and the metal, by about 0.1 eV for each Cu atom in our test against measurement. So it makes Cu₂O unstable against CuO and Cu, though the real one is stable.", "Without a U, r²SCAN can turn an insulating oxide or halide with moments into a metal.", "r²SCAN can give a metal moments that are too large, or that the real one lacks, and can choose the wrong order."], "caution": "The crystal's structure or ground state is in some doubt; see the notes after the results.", "structure": {"cell": {"a": 11.775, "b": 5.762, "c": 5.724, "beta": 120.57}, "sites": [["Cu", "2a", 0, 0, 0], ["Cu", "2a", 0.2394, 0, 0.4792], ["Cu", "2a", 0.4833, 0, 0.0041], ["Cu", "2a", 0.7452, 0, 0.5123], ["Cu", "4b", 0.2365, 0.2459, 0.0183], ["Cu", "4b", 0.4941, 0.25, 0.5019], ["O", "2a", 0.0627, 0, 0.369], ["O", "2a", 0.2993, 0, 0.9114], ["O", "2a", 0.4199, 0, 0.6184], ["O", "2a", 0.5601, 0, 0.3906], ["O", "2a", 0.6704, 0, 0.1207], ["O", "2a", 0.8089, 0, 0.8906], ["O", "2a", 0.932, 0, 0.6249]], "relaxed_in": "r²SCAN", "starting_structure": "a calculated one from the Materials Project"}, "ground_state": {"method": "r²SCAN", "program": "dft", "energy_above_hull_meV_per_atom": 76, "magnetic_order": "ferrimagnetic", "kind_of_order_is_decided_in_this_method": false}, "notes_on_the_results": {"notes": ["It was stopped before it finished.", "The remaining notes are on the crystal's structure and ground state.", "The magnetic order is undecided, since the lowest states are too close to rank with confidence."]}, "run_times": {"this_calculation": ["HSE06 single point (15 atoms, 60 k-points, spin-polarised): 1.8 min on 16 vCPUs (AMD EPYC).", "HSE06 DFPT permittivity and Born charges with their ground state, unfinished (15 atoms, 60 k-points, spin-polarised): 10 h on 32 vCPUs (AMD EPYC).", "Together these used 321 vCPU-hours."]}}